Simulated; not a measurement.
{"formula": "MgBeSi2P4", "space_group": "I-4", "property": "second-order optical susceptibility", "method": {"name": "r²SCAN perturbation theory to third order, for the electrons at low frequency with the ions held", "program": "The DFT code, with our own scripts for the figures over directions", "known_error": "In our tests on 17 crystals with gaps over 1.5 eV in r²SCAN, a main entry was typically 15% from the one measured with infrared light and at worst 3 times it, in NaNO₂, and small entries were far rougher."}, "notes": ["The response has local fields but no excitons, and keeps r²SCAN's own gap, which is about 1.6 eV on its k-mesh, though a mesh can miss the band edges.", "d is half of χ⁽²⁾, in Voigt's notation with x, y and z along a, b and c. Symmetry, and Kleinman's at low frequency, gives the entries that aren't listed, and all change sign in the inverted crystal.", "A powder's d is Kurtz and Perry's root mean square over orientations, which ignores phase matching. The largest d is a size, without its sign.", "The remaining notes are on the crystal's structure and ground state.", "The gap in r²SCAN is typically 20 to 30% too narrow, by our tests."], "values": {"powder_d_pm_per_V": 29.3, "largest_d_with_pump_and_harmonic_polarised_alike_pm_per_V": 40.0, "light_polarised_for_that_d": "at θ = 55° from z and φ = −40° from x", "d_pm_per_V": {"d14": -34.1, "d31": 6.35}, "refractive_indices_for_light_polarised": {"across c": 2.87, "along c": 2.919}, "miller_ratio_pm_per_V": 0.074}, "structure": {"cell": {"a": 5.368, "c": 10.417}, "sites": [["Mg", "2a", 0, 0, 0], ["Be", "2c", 0, 0.5, 0.25], ["Si", "2b", 0, 0, 0.5], ["Si", "2d", 0, 0.5, 0.75], ["P", "8g", 0.2288, 0.2354, 0.3657]], "relaxed_in": "r²SCAN", "starting_structure": "a calculated one from the Open Quantum Materials Database"}, "ground_state": {"method": "r²SCAN", "program": "dft", "energy_above_hull_meV_per_atom": 54, "magnetic_order": "none"}, "notes_on_the_results": {"notes": ["Miller's ratio is the powder's d over the cube of the mean linear susceptibility. The run bounds its own numerical error at 0.05 pm/V in an entry of d."]}, "run_times": {"this_property": ["r²SCAN DFPT Raman tensors and χ⁽²⁾ with their ground state (8 atoms, 5×5×5 k-mesh, 7×7×7 k-mesh for the density and further k-points of its own for the field's response): 76 s on 16 vCPUs (AMD EPYC)."]}}